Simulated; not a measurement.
{"film": "amorphous In–Zn oxide (In:Zn = 1:1)", "defect": "one added H", "method": "Plane-wave PAW DFT in VASP 6.6.1, with the potentials In_d, Ga_d_GW, Zn, O and H, at 450 eV, in a periodic amorphous cell of about 72 metal atoms, made self-consistent at the one k-point (¼, ¼, ¼). Each run begins with a rough one in PBEsol, which in a charged cell gives a BRMIX warning, as it starts from neutral atoms. Every run is a single point at a structure that r²SCAN relaxed in our DFT code, in a cell that a learned potential had quenched. A defect's structure is a minimum from a search about one site. It needn't be the lowest there, nor its charge the stable one. The cell has one defect for about 100 O, and a uniform background cancels any charge. Its O are matched to the perfect film's by the least movement, which also names any vacant site, and a distance from the defect is from the nearest of that site and its H. r²SCAN and LAK are meta-GGAs, and HSE06 is a screened hybrid. A shift is a core electron's binding energy, as XPS sees it, less its element's mean in the perfect cell. An initial-state shift has no hole, and is that of the depth of r²SCAN's 1s level, for the metals too. A shift with the hole comes from the cost in total energy of taking an electron from one atom's O 1s, In 3d, Ga 2p or Zn 2p shell and out of the cell, while the valence electrons relax, without spin, and the atoms and the other core electrons are held. That cost less the 1s level's depth is set against its mean over eight O, or two atoms of that metal, drawn at random from the perfect cell, and the difference is added to the initial-state shift. A defect's cell is aligned with the perfect one on the levels of the half of the atoms that lie furthest from the defect. The atoms described are any hydroxyl's O, the nearest metal to any H on metal and, where electrons are trapped, the nearby metal or pair of metals whose spheres gain most s electrons in r²SCAN. Beside an H, those must also match the metals that hold the electrons in our DFT code. If that leaves no O or no metal, the most changed one is added, which is that within 4 Å whose 1s level the defect moves most, up or down. In, Ga and Zn count as bonded to O within 2.65, 2.35 and 2.5 Å, and to H within 2.45, 2.2 and 2.25, and H to O within 1.3.", "film's_making": "The film is modelled by 7 cubic, periodic and stoichiometric cells of 162 atoms, with no surface and no hydrogen of their own. A learned potential cooled each from a melt, at 10 K/ps from 1,900 to 700 K, at no pressure. 5 more of this film's cells were dropped for beginning to crystallise. r²SCAN relaxed the cells to zero pressure, though a cube keeps a shear stress of about 1 GPa, and aged them: it put a vacancy (neutral, and +2) or a proton at each O, or a hydride beside each metal atom, relaxed, undid that and relaxed again, and kept any form that was over 0.04 eV lower with no O–O or metal–metal bond. A wider search can still find lower ones. A sputtered or ALD film isn't made so, and its structure may differ.", "known_errors": "An initial-state shift can have the wrong sign beside a defect: in our first 450 or so defects, r²SCAN's hole added 0.4 to 1.0 eV at a hydroxyl, and took 0.3 to 1.0 eV from a metal with trapped electrons, 0.2 ± 0.1 from a hydride's metal and 0.1 ± 0.2 from an O beside a vacancy. Beside a charged defect that was alone, with no free carriers, the shifts would be roughly 0.2 eV higher for each positive charge and lower for each negative one, which can be 100% of them, and that isn't added. The few drawn atoms leave the zero of the shifts with a hole unsure by about 0.04 eV, or 8% of a shift of 0.5 eV. In five defects' cells, a cutoff of 600 eV or four k-points moved r²SCAN's shifts by at most 0.01 eV, or 2% of their mean size. Between gases, such shifts were within about 5% of those of PySCF with all electrons, though each metal had only two or three gases. No larger cell was tried, and no second code has repeated a film.", "lab_check": "Against hydroxyls' measured O 1s shifts in eight crystalline hydroxides and oxyhydroxides, r²SCAN's were 14% (0.16 eV) off on average, mostly too small, which passes our bar of 25%. LAK's and HSE06's were 12% off. In amorphous InGaZnO₄, ZnGa₂O₄ and ZnAl₂O₄, seven separations of O 1s from a metal's line, less the same in that metal's own oxide, were 92% (0.23 eV) off in r²SCAN, which misses that bar, though the sources themselves scatter by 0.1 to 0.3 eV. The shifts of metal–metal bonds in GaSe and InSe had the right sign and were 33% too small, but are too few for a test. No shift at a vacancy or a hydride was checked.", "series": "XPS shifts: added H atoms in amorphous In–Zn oxide (In:Zn = 1:1)", "cell": {"name": "cell 6, site 148", "atoms_with_no_defect": "In36 Zn36 O90", "side_Å": 12.78, "film's_density_g/cm³": 6.32}, "charge": "−1", "hydrogen_is": "H on metal", "atoms_within_4_Å_of_the_defect_or_described_below,_by_their_numbers_in_this_cell,_xyz_in_Å": "H 162: 0.00 0.00 0.00; Zn 49: 0.87 1.09 -0.97; Zn 43: -1.60 0.50 -0.33; Zn 64: -0.35 -1.55 1.42; O 105: -1.89 -1.15 -1.36; O 118: -1.01 -0.05 2.52; O 152: 1.71 -1.59 1.52; O 98: 0.12 2.79 -0.34; O 153: 2.72 0.91 -0.44; O 148: -1.50 1.47 -2.21; O 80: 1.19 0.22 -2.86; O 114: -2.69 1.75 0.65; In 32: -1.01 -0.29 -3.26; O 142: -0.24 -3.39 0.43; Zn 69: -1.27 3.01 1.13; In 21: 3.35 -0.66 0.72; In 19: -0.77 -3.07 -1.56; O 77: -2.26 -2.34 1.66; O 106: 1.55 -3.04 -1.49", "about_this_form": ["This form came from a search for H on metal, which usually isn't the lowest at this charge: in r²SCAN a hydroxyl beside a metal–metal bond is often lower.", "The film doesn't go back once this defect is undone, so its changes include a lasting rearrangement."], "atoms": [{"line": "O 1s of atom 118", "is": "the most changed O within 4 Å", "neighbours_(and_how_many_O_each_metal_has)": "Zn at 1.98 Å (5 O), In at 2.07 Å (5 O), In at 2.20 Å (6 O)", "from_the_defect_Å": 2.72, "in_the_perfect_film": "Zn at 2.02 Å (5 O), Zn at 2.03 Å (4 O), Zn at 2.04 Å (4 O), In at 2.23 Å (5 O)", "moved_from_there_Å": 1.2, "initial-state_shift_in_r²SCAN_eV": -0.88, "of_which_the_change_from_the_perfect_film_eV": -1.15, "shift_with_the_hole_eV": {"r²SCAN": -1.0, "LAK": -1.0, "HSE06": -1.03}}, {"line": "Zn 2p of atom 49", "is": "the nearest metal to an H on metal", "neighbours": "O at 1.93, 1.96 and 2.11 Å; H at 1.70 Å; nearest metal Zn at 2.62 Å", "from_the_defect_Å": 1.7, "in_the_perfect_film": "O at 1.96, 1.97, 2.03 and 2.05 Å; nearest metal Zn at 2.94 Å", "moved_from_there_Å": 2.09, "initial-state_shift_in_r²SCAN_eV": 0.68, "of_which_the_change_from_the_perfect_film_eV": 0.39, "shift_with_the_hole_eV": {"r²SCAN": 0.43, "LAK": 0.38, "HSE06": 0.43}}], "other_atoms_within_4_Å": {"columns": "the atom (and its neighbours), its distance from the defect in Å, its initial-state shift in r²SCAN, and the change in that from the perfect film, in eV", "rows": ["Zn 43 (3 O and 1 H, was 4 O) 1.71 0.88 0.48", "Zn 64 (5 O and 1 H, was 5 O) 2.13 -0.10 -0.02", "O 105 (In2Zn2) 2.59 -0.01 0.01", "O 152 (In2Zn2) 2.79 0.38 0.07", "O 98 (In2Zn2) 2.82 0.09 0.18", "O 153 (In2Zn2) 2.91 0.52 0.05", "O 148 (In2Zn2) 3.05 0.09 -0.17", "O 80 (In3Zn2, was In3Zn) 3.11 0.10 0.45", "O 114 (InZn3) 3.28 0.54 0.20", "In 32 (6 O) 3.43 -0.19 0.22", "O 142 (In2Zn2) 3.43 -0.08 0.01", "Zn 69 (4 O) 3.46 0.06 0.08", "In 21 (4 O) 3.49 0.49 0.07", "In 19 (6 O) 3.52 0.10 0.20", "O 77 (InZn3) 3.65 -0.58 -0.49", "O 106 (In3Zn) 3.72 -0.31 0.06"]}, "initial-state_shifts_in_r²SCAN_of_the_cell's_90_O": {"mean_change_from_the_perfect_film_of_the_11_within_4_Å_eV": -0.07, "greatest_eV": {"here": 0.54, "at_the_same_sites_in_the_perfect_film": 0.5}, "number_over_+0.8_eV": {"here": 0, "at_the_same_sites_in_the_perfect_film": 0}}, "rough_addition_to_the_shifts_beside_the_defect_if_it_were_alone,_with_no_background_or_free_carriers,_as_a_point_charge_in_the_film's_calculated_static_permittivity_eV": -0.18, "mean_seconds_for_one_hole_on_16_vCPUs,_with_the_last_two_starting_from_r²SCAN's_orbitals": {"the start in PBEsol": 182, "r²SCAN": 418, "LAK": 436, "HSE06": 1853}, "run_times": ["r²SCAN ground state, with core levels and field gradients, in VASP, 2 runs (162 to 163 atoms): 422 to 517 s each on 16 vCPUs (AMD EPYC, Intel Xeon).", "single points with a core hole in r²SCAN, then LAK, then HSE06, in VASP, 2 runs (163 atoms): 2,639 to 3,141 s each on 16 vCPUs (Intel Xeon).", "LAK ground state, with core levels and field gradients, in VASP (163 atoms): 965 s on 16 vCPUs (AMD EPYC).", "HSE06 ground state, with core levels and field gradients, in VASP (163 atoms): 2,738 s on 16 vCPUs (AMD EPYC)."]}